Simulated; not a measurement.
{"film": "amorphous InGaZnO₄", "defect": "an oxygen vacancy", "method": "Plane-wave PAW DFT in VASP 6.6.1, with the potentials In_d, Ga_d_GW, Zn, O and H, at 450 eV, in a periodic amorphous cell of about 72 metal atoms, made self-consistent at the one k-point (¼, ¼, ¼). Each run begins with a rough one in PBEsol, which in a charged cell gives a BRMIX warning, as it starts from neutral atoms. Every run is a single point at a structure that r²SCAN relaxed in our DFT code, in a cell that a learned potential had quenched. A defect's structure is a minimum from a search about one site. It needn't be the lowest there, nor its charge the stable one. The cell has one defect for about 100 O, and a uniform background cancels any charge. Its O are matched to the perfect film's by the least movement, which also names any vacant site, and a distance from the defect is from the nearest of that site and its H. r²SCAN and LAK are meta-GGAs, and HSE06 is a screened hybrid. A quadrupole coupling, as NMR sees it, is C_Q = eQV_zz/h, where V_zz is the largest principal value in size of the electric field gradient at the nucleus, with the atoms at rest and no spin. η is that tensor's asymmetry, from 0 to 1, and near 1 the sign of C_Q means little. Q is 2.85783 for ²H, −25.58 for ¹⁷O, 772 for ¹¹⁵In, 107 for ⁷¹Ga and 122 for ⁶⁷Zn, in mb (Pyykkö, Mol. Phys. 116, 1328, 2018), the last good to 8%. The cores are frozen, so their polarisation is left out. The atoms described are any H, any hydroxyl's O, the nearest metal to any H on metal and, where electrons are trapped, the nearby metal or pair of metals whose spheres gain most s electrons in r²SCAN. Beside an H, those must also match the metals that hold the electrons in our DFT code. If that leaves no O or no metal, the most changed one is added, which is that within 4 Å whose 1s level the defect moves most, up or down. In, Ga and Zn count as bonded to O within 2.65, 2.35 and 2.5 Å, and to H within 2.45, 2.2 and 2.25, and H to O within 1.3.", "film's_making": "The film is modelled by 8 cubic, periodic and stoichiometric cells of 168 atoms, with no surface and no hydrogen of their own. A learned potential cooled each from a melt, at 10 K/ps from 1,900 to 700 K, at no pressure. r²SCAN relaxed the cells to zero pressure, though a cube keeps a shear stress of about 1 GPa, and aged them: it put a vacancy (neutral, and +2) or a proton at each O, or a hydride beside each metal atom, relaxed, undid that and relaxed again, and kept any form that was over 0.04 eV lower with no O–O or metal–metal bond. A wider search can still find lower ones. A sputtered or ALD film isn't made so, and its structure may differ.", "known_errors": "Against PySCF's r²SCAN with all electrons in 11 small molecules, the gradients at In, Ga and Zn were on average 10 to 12% too small with the usual potentials, and 2 to 4% with semicore ones, which free the next s and p shells. With either they were about 4% too small at O, and 3% too large at H. In four cells of amorphous InGaZnO₄, semicore potentials raised In's by 10%, Ga's by 9% and Zn's by 4%. No value here is corrected for that. In five defects' cells with the usual potentials, a cutoff of 600 eV or four k-points moved an element's in r²SCAN by under 1% on average. No larger cell was tried, and no second code has repeated a film.", "lab_check": "Against seven measured couplings of Zn, Ga and O in crystalline oxides and hydroxides, r²SCAN's median miss was 20%, which misses our bar of 15%, LAK's 20% and HSE06's 18%. r²SCAN's were 20 to 26% too small at three Ga, 43% at the one Zn, and up to 17% too large at three O. With semicore potentials, which we tried afterwards, its median miss was 18%. We found none at In or H, or in a film.", "series": "Quadrupole couplings: oxygen vacancies in amorphous InGaZnO₄", "cell": {"name": "cell 2, site 164", "atoms_with_no_defect": "In24 Ga24 Zn24 O96", "side_Å": 12.93, "film's_density_g/cm³": 5.84}, "charge": "+2", "metals_about_the_vacant_site_in_the_perfect_film": "InGaZn", "atoms_within_4_Å_of_the_defect_or_described_below,_by_their_numbers_in_this_cell,_xyz_in_Å": "the vacant site: 0.00 0.00 0.00; O 107: 0.27 -0.61 -2.08; Zn 66: 1.90 -0.76 -1.00; In 11: -1.43 -1.41 1.61; Ga 29: -0.67 0.88 -2.46; O 149: -1.94 -1.97 -0.39; O 127: -0.74 0.25 2.74; O 99: 2.89 -0.58 0.83; O 87: 0.15 2.43 -2.01; Zn 67: 1.72 2.54 -0.85; O 154: -2.45 0.88 -1.97; O 109: 2.77 1.03 -1.42; O 74: -3.08 0.24 1.25; O 94: 0.13 -2.85 1.75; In 8: -1.99 1.85 2.08; O 159: 1.87 -2.67 -1.55; O 80: 0.97 3.42 0.69; Zn 53: 0.30 -2.47 -2.68; In 12: -3.53 -0.58 -0.75; O 119: -2.30 2.96 0.30; Zn 49: 2.87 0.18 2.61", "nuclei": [{"nucleus": "¹⁷O of atom 127", "is": "the most changed O within 4 Å", "neighbours_(and_how_many_O_each_metal_has)": "In at 2.10 Å (5 O), In at 2.12 Å (5 O), In at 2.13 Å (5 O)", "from_the_defect_Å": 2.85, "in_the_perfect_film": "In at 2.07 Å (5 O), In at 2.11 Å (5 O), In at 2.18 Å (6 O)", "moved_from_there_Å": 0.12, "in_the_perfect_film_in_r²SCAN": {"C_Q_MHz": 6.21, "η": 0.3}, "C_Q_MHz": {"r²SCAN": 5.86, "LAK": 5.32, "HSE06": 6.18}, "η": {"r²SCAN": 0.56, "LAK": 0.58, "HSE06": 0.56}}, {"nucleus": "¹¹⁵In of atom 11", "is": "the most changed metal within 4 Å", "neighbours": "O at 2.07, 2.12, 2.13, 2.14 and 2.36 Å; nearest metal Zn at 3.20 Å", "from_the_defect_Å": 2.57, "in_the_perfect_film": "O at 2.14, 2.18, 2.18, 2.19, 2.20 and 2.32 Å; nearest metal In at 3.24 Å", "moved_from_there_Å": 0.43, "in_the_perfect_film_in_r²SCAN": {"C_Q_MHz": -78, "η": 0.7}, "C_Q_MHz": {"r²SCAN": -153, "LAK": -151, "HSE06": -162}, "η": {"r²SCAN": 0.69, "LAK": 0.69, "HSE06": 0.7}}], "other_atoms_within_4_Å": {"columns": "the atom (and its neighbours), its distance from the defect in Å, C_Q in MHz in the perfect film in r²SCAN, the same here in r²SCAN, LAK and HSE06, and η here in r²SCAN", "rows": ["O 107 (GaZn2, was InGaZn) 2.18 4.36 4.57 4.21 4.74 0.61", "Zn 66 (4 O) 2.27 17.8 32.7 33.5 33.3 0.21", "Ga 29 (4 O) 2.70 11.2 15.2 15.3 16.0 0.50", "O 149 (In2Ga) 2.79 4.58 5.14 4.83 5.33 0.79", "O 99 (Zn4) 3.06 2.35 -2.59 -2.42 -2.64 0.82", "O 87 (InGaZn) 3.16 5.36 5.58 5.16 5.83 0.41", "Zn 67 (4 O) 3.19 -23.8 23.5 23.8 -24.2 0.96", "O 154 (In2GaZn) 3.26 -2.27 -1.38 -1.26 -1.43 0.10", "O 109 (Zn4) 3.28 1.69 2.49 2.40 2.53 0.79", "O 74 (In3Zn) 3.33 4.89 4.46 4.11 4.69 0.53", "O 94 (In3) 3.34 4.91 5.02 4.61 5.31 0.56", "In 8 (5 O) 3.42 265 241 237 256 0.26", "O 159 (GaZn2) 3.61 5.93 5.39 5.01 5.57 0.65", "O 80 (InGaZn2) 3.62 -2.81 3.02 2.81 3.16 0.89", "Zn 53 (4 O) 3.65 20.0 16.0 16.2 16.5 0.49", "In 12 (6 O) 3.65 -150 -129 -127 -138 0.51", "O 119 (In2Zn) 3.76 5.15 5.45 4.96 5.75 0.31", "Zn 49 (4 O) 3.88 -23.4 -21.6 -21.9 -22.6 0.90"]}, "run_times": ["r²SCAN ground state, with core levels and field gradients, in VASP, 2 runs (167 to 168 atoms): 474 to 1,333 s each on 16 vCPUs (AMD EPYC, Intel Xeon).", "LAK ground state, with core levels and field gradients, in VASP (167 atoms): 658 s on 16 vCPUs (AMD EPYC).", "HSE06 ground state, with core levels and field gradients, in VASP (167 atoms): 3,792 s on 16 vCPUs (AMD EPYC)."]}